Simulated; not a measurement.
{"formula": "Ta2RhPt", "space_group": "I4/mmm", "property": "optical response and colour of a metal", "method": {"name": "r²SCAN", "program": "dft", "known_error": "In our tests on 21 metals, its reflectance near 633 nm missed the measured one by 4 percentage points in the median, but by 19 to 28 in copper, TiN and AuAl₂, and in an earlier test by 38 in VN."}, "notes": ["The spectrum is that of independent particles, without local fields or spin–orbit coupling. The free electrons' damping isn't calculated, but taken as 0.1 eV. The transitions between bands are smeared by 0.1 eV, and their lifetimes, which would smooth peaks and dips, are left out.", "A reflectance is a flat surface's at normal incidence, and the colour is that of its mirror reflection in daylight. They and ε are means over polarisations. The film is free-standing and has that mean ε, and the sunlight is AM1.5G. The sphere is far smaller than the wavelength, and a value for a range is a mean over photon energy.", "The lowest plasmon is taken as the first energy at which ε₁ rises through zero with an ε₂ under 2, or under 5 if that zero is sharp. The strongest peak of energy loss can lie far higher. Over 8 eV ε₁ often grazes zero, so the plasmon can be many eV wide, and another zero could have counted. Its energy hasn't been tested against measurement."], "values": {"unscreened_plasma_energy_of_free_electrons_eV": 6.94, "least_unscreened_plasma_energy_over_polarisations_eV": 6.84, "polarisation_of_plasmon_and_onset": "none, as they are those of the mean ε", "lowest_plasmon_eV": 14.07, "interband_onset_eV": null, "reflectance_percent": {"450 nm": 55, "550 nm": 60, "633 nm": 57, "650 nm": 57}, "permittivity_at_633_nm": {"ε1": 3.3, "ε2": 31}, "interband_ε2": {"0.5 eV": 21, "0.75 eV": 14, "1 eV": 19, "1.25 eV": 21, "1.5 eV": 22, "2 eV": 31, "3 eV": 16, "5 eV": 13}, "colour_CIELAB": {"L*": 81, "a*": -4, "b*": 3, "C*": 5}, "sunlight_absorbed_by_an_opaque_piece_percent": 37, "daylight_through_a_10_nm_film_percent": 14, "width_of_hyperbolic_range_eV": 0.0, "absorption_of_a_small_sphere_in_water_um2_per_um3": {"400 to 700 nm": 12, "700 to 1350 nm": 5.7}, "mean_interband_ε2_from_800_to_2500_nm": 19}, "structure": {"cell": {"a": 3.989, "c": 7.966}, "sites": [["Ta", "4d", 0, 0.5, 0.25], ["Rh", "2a", 0, 0, 0], ["Pt", "2b", 0, 0, 0.5]], "relaxed_in": "r²SCAN", "starting_structure": "a calculated one from the Alexandria database"}, "ground_state": {"method": "r²SCAN", "program": "dft", "energy_above_hull_meV_per_atom": 0, "magnetic_order": "none"}, "notes_on_the_results": {"notes": ["The free electrons' plasma energy is 6.94 eV (6.8 across c and 7.1 along c). The mean ε₁ first rises through zero at 1.44 eV, but with an ε₂ of 23 that is too damped to count as a plasmon. The lowest zero that is sharp, or has little loss, is the plasmon at 14.07 eV.", "Up to 8 eV, the mean ε₂ of the transitions between bands has a local peak of 31 at 2.0 eV. It is already over 1 at 0.3 eV, the lowest energy that is looked at, so no onset is given. A clear window, in which it stays under 1 just above the plasmon, is looked for only where the plasmon lies under 5 eV.", "At 633 nm, by axis, ε is 3.7 + 39i across c and 2.3 + 15i along c. Depending on the polarisation, it reflects 63% across c and 47% along c, a contrast of 16 points.", "The absorption of a small sphere of it in water has no strong, clear peak between 0.5 and 5 eV, but rises to 39 μm² per μm³ by 5 eV. The sphere's plasmon needs ε₁ near −3.5 and a small ε₂.", "From 2.06 eV to 5.61 eV, ε₁ is negative for one polarisation and positive for another, and that is the widest of several such stretches. But to count as hyperbolic it has to be larger in size than ε₂ in both, and no such range is 0.05 eV wide. Within that stretch it comes nearest at 3.20 eV, where ε is −5.8 + 15i across c and 3.8 + 13i along c."]}, "run_times": {"this_property": ["r²SCAN single point with independent-particle optics (4 atoms, 972 k-points, 486-point k-mesh for the optics, 72 bands, k·p interpolation between the k-points): 40 s on 4 vCPUs (AMD EPYC)."]}}